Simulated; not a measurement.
{"formula": "Y2O3", "space_group": "Ia-3", "property": "point defect", "of": {"defect": "Be on Y's site", "site": ["Y", "8a", 0, 0, 0]}, "method": {"name": "HSE06 supercell at one k-point, with the atoms relaxed from where r²SCAN left them after a search in PBEsol, and corrected for its size, with r²SCAN's changes of energy in a larger supercell of 160 atoms", "program": "VASP 6.6.1, with our DFT code for the band gap and the permittivities, and pydefect 0.10.1 for the correction", "known_error": "Only two deep acceptors' levels were checked, which were 0.06 and 0.13 eV deeper than measured; it binds localised holes less deeply than our study in r²SCAN, by up to 2 eV in the widest gaps; those tests had no larger supercell and no relaxation in the hybrid. This method failed a later check on impurities of many sorts, though it would have passed without the cases in Ge. It missed 11 of 52 measured levels, and we allowed at most a fifth. With each missed one put at a band edge, it was off by 17% of the gap on average, and a guess of mid-gap by 24%. That leaves out 54 more, which it hadn't settled or hadn't been run for. Of the 33 in hosts other than Ge it missed 2, and was off by 9%, against that guess's 24%."}, "notes": ["This Be has no valence electron left to give once the defect's charge is −1, so at +3 the further holes are on the host's atoms. Only the nearest neighbours are listed, so longer bonds may be left out. An element's sites are numbered in the order in which the structure lists them.", "The remaining notes are on the crystal's structure and ground state.", "The gap in r²SCAN is typically 20 to 30% too narrow, by our tests."], "caution": "Some of these results are doubtful; see the notes after them.", "structure": {"cell": {"a": 10.61}, "sites": [["Y", "8a", 0, 0, 0], ["Y", "24d", 0.2826, 0, 0.25], ["O", "48e", 0.0983, 0.1408, 0.6299]], "relaxed_in": "r²SCAN", "starting_structure": "a measured one from the Crystallography Open Database"}, "values": {"host_band_gap_eV": 5.65, "stable_charges": null, "transition_levels": [{"charges": "+3/+2", "above_valence_band_eV": 0.98, "below_conduction_band_eV": 4.68}, {"charges": "+2/0", "above_valence_band_eV": null, "below_conduction_band_eV": null}, {"charges": "0/-1", "above_valence_band_eV": 1.18, "below_conduction_band_eV": 4.48}], "capture_of_a_carrier": {"charge_before": 0, "captures": "electron", "zero_phonon_line_eV": 4.48, "relaxation_energy_eV": 1.29, "mean_phonon_energy_meV": 48, "huang_rhys_factor": 27.1, "classical_barrier_to_nonradiative_capture_eV": 1.97, "emission_peak_if_radiative_eV": 3.19, "emission_width_at_300_K_eV": 0.68}}, "ground_state": {"method": "r²SCAN", "program": "our DFT code", "energy_above_hull_meV_per_atom": 0, "magnetic_order": "none"}, "notes_on_the_results": {"notes": ["Charges from +3 to −1 were calculated, in a supercell of 80 atoms whose images lie 10.6 Å apart. There, at one mean-value k-point, away from Γ, VASP relaxed 66 defect structures with PBEsol, and then, with r²SCAN, the best at each charge that the defect held. A relaxation stops, often at its first step in the second functional, once it is predicted to gain under 4 meV more in the first or 8 meV in the second, and that gain is counted. One that runs out of steps may have up to 50 meV left. The size correction (after Kumagai and Oba) uses a static permittivity of 12.8. Each of two sites of Y had its own search through the charges. The numbers here are for the site Y1, on which the defect costs least in r²SCAN, to within 0.05 eV, at a charge of 0.", "VASP then relaxed the perfect cell and six of the defect's structures in HSE06, on the same lattice. The perfect cell's atoms moved by up to 0.01 Å, which gained 0.01 eV, and the defect's structures were given the same moves beforehand. The valence-band top is the perfect cell's highest level, moved by r²SCAN's step from its k-point to the true top, and the gap of 5.7 eV is HSE06's by our DFT code.", "The study in r²SCAN has these doubts. The closed shell at a charge of +1 came out unstable beside a stable open one, from whose structure it wasn't started. So a lower form or spin of it may have been missed, and its energy and levels aren't settled. By this method a hole also traps itself in the perfect crystal, by 0.51 eV, so no more than the rest of its depth binds it to the defect. The hybrid started only from its structures, so a level beside a charge of +1 isn't settled here either.", "With r²SCAN, VASP also relaxed the states that are stable or nearly so in a larger supercell, of 160 atoms whose images lie 15.0 Å apart, and corrected them likewise. That changed their energies by +0.04 eV at +3, +0.04 eV at +2, −0.05 eV at +1, −0.01 eV at 0 and +0.02 eV at −1. HSE06 wasn't run in that cell, and its energies at those charges are given the same changes.", "As the Fermi level rises through the gap, the defect's charge seems to go from +3 to +2, then 0, then −1. (+3/+2) lies 0.98 eV above the valence-band top and 4.68 eV below the conduction-band bottom. (+2/0) isn't settled, and came out 1.11 eV above the valence-band top and 4.54 eV below the conduction-band bottom. It takes more than one electron at once, but there the charge +1 lies 0.01 eV higher, so near that a negative U isn't shown. (0/−1) lies 1.18 eV above the valence-band top and 4.48 eV below the conduction-band bottom.", "Counting from the valence-band top, the study from r²SCAN's energies, in the same gap, has (+3/+2) at 0.72 eV; (+2/0) unsettled at 0.89 eV; (0/−1) at 1.53 eV. That study's energy at a charge of 0 isn't plain r²SCAN's, whose self-interaction tends to spread a carrier. The trapped hole's energy is taken from its orbital, as calculated in the same structure without that carrier. Not all of that study's levels are settled.", "At a charge of −1, it has 3 O at 1.60 to 1.63 Å, where Y had 6 O at 2.29 Å (of which 3 O are now 3.30 to 3.47 Å away), and lies 1.1 Å off the site. At a charge of 0, with one unpaired electron and 79% of the atoms' spin on one O, it has 3 O at 1.60 Å, where Y had 6 O at 2.29 Å (of which 3 O are now 3.32 to 3.43 Å away), and lies 1.1 Å off the site. At a charge of +2, with one unpaired electron and 83% of the atoms' spin on two O, it has 4 O at 1.64 to 1.87 Å, where Y had 6 O at 2.29 Å (of which 2 O are now 2.70 to 3.20 Å away), and lies 0.9 Å off the site, and one O atom has moved 1.7 Å towards the defect's site, and two O have formed a bond of 1.34 Å. At a charge of +3, it has 4 O at 1.64 to 1.93 Å, where Y had 6 O at 2.29 Å (of which 2 O are now 2.76 Å away), and lies 0.9 Å off the site, and one O atom has moved 2.1 Å towards the defect's site, and two O have formed a bond of 1.44 Å.", "At a charge of +1 it can rearrange, but the best such structure that was found misses being stable by 0.01 eV where it comes nearest: it has 4 O at 1.70 to 1.78 Å, where Y had 6 O at 2.29 Å (of which 2 O are now 2.60 to 3.44 Å away), and lies 0.7 Å off the site, and one O atom has moved 1.9 Å off its site, and two O have formed a bond of 1.50 Å.", "The defect's own relaxation in HSE06 gained 0.08 eV at +3, 0.15 eV at +2, 0.04 eV at +1, 0.02 eV at 0 and 0.01 eV at −1. With self-interaction taken out, the study in r²SCAN traps a hole 1.53 eV from the valence-band top, at a charge of 0. Methods can differ by half an eV or more on such a carrier, even on one structure.", "At a charge of 0 the defect can capture an electron from the conduction-band bottom, which frees 4.48 eV. The atoms then move, by 2.7 amu^½ Å in mass-weighted distance, and give 1.29 eV to phonons, so the emission peaks at 3.19 eV. Of that relaxation, 0.33 eV is the correction for the cell's size, mostly for the ions' polarisation beyond it. The motion and its forces are only those within the cell. By the forces that set off that motion, the phonons' mean energy is 48 meV, and so the Huang–Rhys factor is 27. That makes the band 0.58 eV wide at half its height in the cold, and 0.68 eV at 300 K. The two states' parabolas cross 2.0 eV up, which is the classical barrier to capture without light. Any error in HSE06's gap passes into these energies. Stiff modes rule the phonons' mean energy, so the Huang–Rhys factor is a lower bound. In our one test, HSE06 put the emission of C in GaN 0.6 eV too low.", "The levels on the other site are only for information, and are from r²SCAN's energies in the first supercell, counted from HSE06's valence-band top. On Y2 it costs 0.06 eV more in mid-gap, and has (+3/+2) at 0.73 eV; (+2/0) unsettled at 1.03 eV; (0/−1) at 1.54 eV.", "HSE06 often makes so wide a gap too narrow, by a few tenths of an eV or, in the widest, by over 2 eV, so levels may lie further from one edge or both than is given, and one just inside the true gap may be missed.", "This defect has no settled list of stable charges in r²SCAN, HSE06 or DD-RSH-CAM, so the functionals aren't compared on those, or on whether it has donor or acceptor levels. Of the levels that can be compared, (+3/+2) differs most: r²SCAN, HSE06 and DD-RSH-CAM put it 13%, 17% and 28% of the way up their gaps, and differ by 15% of the gap. Levels that aren't settled in r²SCAN, HSE06 or DD-RSH-CAM are left out of this comparison, and the functionals may differ more on those. These results aren't independent: each hybrid starts from r²SCAN's structures and spins and tries no other charge, and r²SCAN takes HSE06's band edges.", "Across a series of dopants on Y's site in this crystal, r²SCAN, HSE06 and DD-RSH-CAM mostly agree on the trend of the levels that all three give as values. Among 10 dopants, 11 pairs of those levels have the same charges and lie at least 5% of the gap apart in some functional, and all three put 9 of these pairs in the same order. That leaves out any level that one of them doesn't settle, on which they may agree less. On whether a dopant can turn positive, negative, both or neither anywhere in the gap, they agree for 6 of the 8 whose stable charges all three give.", "The remaining notes are on the crystal's structure and ground state.", "Only estimates put some other structures of this formula higher, so one may still be lower. They rest partly on a stored DFT result in ABINIT's r²SCAN, shifted by a fit to the scale of our DFT code's r²SCAN, and partly on structures that a learned potential relaxed, and DFT didn't."]}, "run_times": {"this_property": ["Our DFT code, r²SCAN single point (40 atoms, 3×3×3 k-mesh): 11 s on 4 vCPUs (Intel Xeon 6975P-C).", "Our DFT code, HSE06 single point with band energies (40 atoms, 2×2×2 k-mesh, bands at 2 k-points): 1.7 min on 16 vCPUs (AMD EPYC).", "Our DFT code, r²SCAN single point with band energies (40 atoms, 32 k-points, bands at 4 k-points): 79 s on 4 vCPUs (AMD EPYC 7R43).", "Our DFT code, r²SCAN DFPT Γ-point phonons, permittivity and Born charges with their ground state (40 atoms, 3×3×3 k-mesh, further k-points of its own for the field's response): 6 s on one H100 GPU.", "pydefect, finite-size charge corrections, 104 runs: 2 to 5 s each on 4 vCPUs, summing to 4.5 min.", "Its runs, timed or not, include those on the perfect crystal, and the semilocal search for the defect's structures."]}}